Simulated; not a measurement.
{"material": "amorphous H₄₀N₃₀B₂₀Si₁₀ at 1.727 g/cm³", "nominal_atomic_percent": {"B": 20.0, "H": 40.0, "N": 30.0, "Si": 10.0}, "how_its_cells_were_made": "Learned potentials (NEPs) cooled 6 melts of about 140 atoms (starting temperature 3100 to 3900 K) at 6.7 to 33 K/ps, at the stated density. Of several coolings of each, the amorphous one of lowest energy was annealed by the learned potential PET-MAD. The amorphous ones were 6 from the NEP fitted to PBEsol. VASP, in r²SCAN+rVV10 without spin, then relaxed each glass's atoms at 0 K. Springs hindered gas molecules from forming while it was hot. The density is an input. So fast a quench leaves far more dangling bonds than a real film has, and the composition may really crystallise or unmix.", "cell": "Number 3 of 5. One cell's values scatter about the glass's.", "atoms_in_the_cell": {"B": 28, "H": 56, "N": 42, "Si": 14}, "structure": {"method": "A learned potential's quench, last relaxed in r²SCAN+rVV10 by our DFT code.", "cubic_cell_side_angstrom": 10.883, "positions_angstrom": {"B": [[4.08, 1.06, 3.39], [6.77, 9.72, 9.43], [9.56, 5.0, 0.96], [6.48, 5.1, 5.53], [7.56, 9.18, 7.22], [10.83, 2.91, 0.93], [4.6, 1.63, 0.96], [6.93, 3.13, 4.11], [0.92, 4.95, 10.67], [4.75, 3.32, 5.49], [2.87, 4.95, 9.05], [6.55, 0.81, 10.88], [8.1, 2.16, 8.46], [2.74, 3.53, 6.9], [6.09, 7.19, 6.83], [5.09, 9.45, 7.54], [0.39, 2.76, 6.15], [2.26, 2.68, 4.59], [8.38, 7.12, 1.42], [8.58, 2.99, 2.08], [7.8, 0.94, 3.29], [0.09, 1.04, 4.35], [9.03, 3.47, 7.37], [8.56, 10.69, 5.23], [4.85, 4.85, 7.46], [0.64, 10.56, 8.03], [3.27, 3.26, 2.34], [7.24, 5.16, 1.87]], "H": [[0.39, 8.83, 9.54], [2.29, 3.94, 2.22], [4.13, 3.85, 2.95], [3.13, 10.42, 9.99], [8.29, 1.0, 8.22], [9.36, 2.78, 5.44], [3.97, 1.02, 8.22], [3.62, 8.47, 2.61], [4.25, 7.76, 4.83], [0.4, 0.02, 10.87], [0.92, 3.91, 7.82], [5.04, 7.2, 1.17], [3.36, 5.52, 1.15], [5.67, 4.36, 8.27], [6.13, 7.25, 10.12], [1.31, 10.84, 8.97], [8.69, 9.04, 8.99], [5.01, 5.16, 10.1], [7.18, 2.48, 9.16], [0.91, 6.13, 10.54], [8.51, 4.56, 7.39], [10.59, 5.81, 3.06], [2.42, 7.3, 6.69], [2.27, 5.81, 3.81], [10.54, 0.33, 7.81], [10.53, 7.95, 4.16], [5.91, 0.62, 6.64], [10.26, 2.4, 8.79], [10.15, 0.56, 6.07], [4.38, 7.02, 8.07], [2.37, 0.63, 6.2], [6.07, 8.95, 5.74], [2.75, 1.8, 9.61], [1.4, 9.72, 4.24], [8.06, 4.93, 4.14], [9.4, 9.75, 6.82], [6.42, 9.35, 2.05], [7.38, 5.46, 9.18], [2.68, 8.28, 8.9], [5.71, 3.84, 1.22], [7.81, 2.7, 7.32], [1.22, 8.71, 1.66], [7.57, 6.92, 5.39], [4.51, 6.16, 3.23], [9.39, 3.59, 9.56], [2.44, 0.01, 1.54], [7.14, 1.62, 0.65], [5.44, 0.11, 2.18], [6.67, 7.1, 2.58], [3.07, 6.1, 9.34], [0.86, 6.43, 8.02], [9.66, 5.78, 9.05], [1.95, 3.81, 4.23], [0.46, 9.24, 6.42], [9.69, 7.42, 7.31], [9.71, 10.66, 10.56]], "N": [[10.74, 4.28, 0.51], [9.9, 0.38, 5.1], [5.93, 4.77, 1.54], [0.55, 7.94, 1.68], [0.92, 2.0, 5.03], [5.17, 1.07, 10.61], [7.18, 10.42, 10.64], [5.45, 9.9, 8.83], [3.74, 2.74, 0.96], [0.96, 9.43, 7.28], [8.42, 0.07, 2.3], [7.45, 6.53, 2.3], [8.44, 4.35, 1.64], [6.86, 6.45, 5.95], [3.46, 4.42, 7.86], [5.3, 4.52, 6.08], [5.22, 6.51, 7.8], [9.42, 2.95, 8.77], [1.32, 3.34, 7.09], [0.35, 0.58, 2.97], [2.87, 1.95, 3.28], [1.98, 4.24, 10.0], [9.87, 2.99, 6.28], [4.43, 0.22, 4.56], [6.19, 8.73, 6.73], [3.8, 9.54, 6.93], [2.26, 9.39, 4.66], [7.75, 2.37, 3.14], [5.76, 2.52, 4.73], [8.65, 8.48, 1.08], [4.89, 0.96, 2.21], [8.51, 9.73, 6.34], [10.56, 8.14, 9.73], [1.17, 2.14, 0.81], [9.7, 2.27, 1.52], [9.41, 6.38, 0.74], [7.25, 4.45, 4.52], [7.38, 0.28, 4.53], [10.42, 10.57, 0.4], [3.37, 2.95, 5.73], [7.74, 9.02, 8.63], [1.96, 6.78, 3.85]], "Si": [[10.42, 6.91, 8.51], [4.63, 5.9, 1.77], [2.47, 8.56, 7.46], [2.46, 2.74, 10.7], [6.01, 5.96, 9.38], [3.2, 10.5, 5.58], [4.3, 0.22, 9.42], [1.74, 1.17, 2.15], [10.19, 7.92, 0.51], [5.89, 0.88, 5.18], [9.95, 0.6, 1.81], [3.09, 8.05, 3.94], [7.65, 9.78, 1.33], [0.41, 7.1, 3.2]]}}, "density": {"method": "It's an input.", "g_per_cm3": 1.73}, "pressure": {"method": "The static pressure at that density, in r²SCAN+rVV10 by our DFT code.", "known_error": "It was within 1.5 GPa of VASP's in 19 films. It depends on the quench, and isn't a prediction of a deposited film's stress.", "gpa": 1.7}, "thermal_conductivity": {"method": "Calculated by the harmonic theory of Allen and Feldman, in r²SCAN+rVV10 without spin, by our plane-wave PAW DFT code. That relaxed the cell's atoms again at its volume, to 0.003 eV/Å, and found its force constants by perturbation theory, at 500 eV and the k-point (¼, ¼, ¼). They were interpolated to 4×4×4 wavevectors, with the long-ranged forces of the Born charges. A mode's diffusivity sums its couplings to the others by the heat flux, and we gave that sum's delta function a Gaussian's standard deviation of 2 meV, which is four spacings of the lower half of the modes. The modes have Bose–Einstein statistics, and the structure is frozen at every temperature. Anharmonicity, the long free paths of sound waves, any electrons' heat and a film's interfaces are left out.", "known_error": "It failed its check, and can read far too low. For 17 films of silicon nitride, silicon and carbon at room temperature, it gave a median 0.7 of the measured value, and 0.4 to 1.0 for eight in ten. It told them apart no better than one constant does. Hydrogenated silicon came out at a third of the measured value, and a bulk diamond-like carbon at under a tenth. Three carbon films read 0.8 to 1.5 at room temperature, and 0.4 to 0.9 at 100 K.", "at_300_k_w_per_m_k": 0.647, "along_x_y_and_z_at_300_k_w_per_m_k": [0.749, 0.548, 0.646], "by_temperature_w_per_m_k": {"100 K": 0.283, "150 K": 0.402, "200 K": 0.5, "250 K": 0.58, "300 K": 0.647, "400 K": 0.75, "500 K": 0.821, "600 K": 0.87}}, "dielectric_response": {"method": "Perturbation theory in r²SCAN+rVV10 by our DFT code, on a shifted 2×2×2 mesh, with the ions' part from the harmonic modes at Γ. One soft mode can dominate that part in a cell.", "known_error": "These weren't checked against measurements, and defect levels in a quenched cell's gap can inflate them. In 16 cells the electronic constant was a median 7% above that of a method in VASP, and the static one 11%.", "electronic_dielectric_constant": 3.19, "static_dielectric_constant": 4.98, "mean_born_charges_e": {"B": 1.8, "H": -0.12, "N": -1.89, "Si": 2.55}}, "notes_on_the_results": {"remarks": ["At this density 1 of the 6 melts ended with a large hole, or with no network that runs through the cell in all three directions, and is left out.", "The cells together hold free molecules, which a real film might lose: 1 H6B2N2."]}, "run_times": ["r²SCAN+rVV10 relaxation, perturbation theory with a field and Allen–Feldman sums in our DFT code (140 atoms): 935 s on 16 vCPUs (AMD EPYC)."]}